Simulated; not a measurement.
{"formula": "KMgSbTe3", "space_group": "P2_1/m", "property": "electric field gradients and quadrupole couplings", "method": {"name": "r²SCAN+rVV10", "program": "dft", "known_error": "In our tests on 74 crystals, 83 quadrupole couplings of various elements lay typically 10% from the measured ones, and within 25% four times in five, though small ones can be far off."}, "notes": ["The gradients are for atoms at rest. Vzz is the tensor's principal value of largest size. A coupling is the size of eQVzz/h, for the isotope's tabulated quadrupole moment Q (Stone, IAEA, INDC(NDS)-0833, 2021). A site's number counts its element's sites in the structure's order.", "Spin–orbit coupling is left out, which can move the gradients at and beside Sb and Te. In our tests it moved some heavy elements' by next to nothing, and Bi's in Bi₂Se₃ by over half.", "The remaining notes are on the crystal's structure and ground state.", "The gap in r²SCAN+rVV10 is typically 20 to 30% too narrow, by our tests.", "With spin–orbit coupling a gap in r²SCAN+rVV10 is usually too narrow, so it needn't be nearer the real one than the gap without."], "caution": "Some of these results are doubtful; see the notes after them.", "values": {"sites": {"K": {"Vzz_1e21_V_per_m2": -0.38, "asymmetry": 0.98, "isotope": "39K", "quadrupole_coupling_size_MHz": 0.552, "highest_NQR_line_MHz": 0.317}, "Mg": {"Vzz_1e21_V_per_m2": 0.39, "asymmetry": 0.94, "isotope": "25Mg", "quadrupole_coupling_size_MHz": 1.86, "highest_NQR_line_MHz": 0.497}, "Sb": {"Vzz_1e21_V_per_m2": -7.85, "asymmetry": 0.03, "Vzz_axis": "towards a neighbouring Te", "isotope": "121Sb", "quadrupole_coupling_size_MHz": 103, "highest_NQR_line_MHz": 30.9}, "Te1": {"Vzz_1e21_V_per_m2": -19.8, "asymmetry": 0.47}, "Te2": {"Vzz_1e21_V_per_m2": 25.1, "asymmetry": 0.06}, "Te3": {"Vzz_1e21_V_per_m2": 2.39, "asymmetry": 0.1}}}, "structure": {"cell": {"a": 9.566, "b": 4.472, "c": 10.385, "beta": 105.91}, "sites": [["K", "2e", 0.203, 0.25, 0.2439], ["Mg", "2e", 0.0892, 0.25, 0.612], ["Sb", "2e", 0.6696, 0.25, 0.123], ["Te", "2e", 0.1125, 0.25, 0.885], ["Te", "2e", 0.5461, 0.25, 0.8404], ["Te", "2e", 0.7867, 0.25, 0.4754]], "relaxed_in": "r²SCAN+rVV10", "starting_structure": "a calculated one from the Alexandria database"}, "ground_state": {"method": "r²SCAN+rVV10", "program": "dft", "energy_above_hull_meV_per_atom": 11, "magnetic_order": "none"}, "notes_on_the_results": {"notes": ["By Löwdin's projections, Sb's p orbital along the axis of Vzz holds 0.92 electrons, and the two across it 0.88 each on average. These counts move charge from anions to cations, so they compare only between sites with like neighbours, and to about 0.03 electron. In our tests an imbalance of under 0.2 electron followed the gradient poorly.", "Where the asymmetry is near 1, Vzz's sign and axis say little."]}, "run_times": {"this_property": ["r²SCAN+rVV10 single point with electric field gradients (12 atoms, 90 k-points): 17 s on 16 vCPUs (Intel Xeon).", "r²SCAN+rVV10 single point (12 atoms, 90 k-points): 37 s on 16 vCPUs (Intel Xeon).", "Together these used 14 vCPU-minutes."]}}